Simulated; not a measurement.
{"formula": "FeSO4", "space_group": "Cmcm", "property": "lattice thermal conductivity", "of": {"temperature_K": 600}, "method": {"name": "the phonons' Boltzmann equation with three-phonon, four-phonon and isotope scattering but none by spins, and wave-like tunnelling between branches, on forces from r²SCAN+U", "program": "The DFT code, phono3py 4.13 and FourPhonon 1.3, with our own scripts for the force constants", "known_error": "In our test of r²SCAN near 300 K on 7 crystals with such strongly damped phonons, it was typically a factor of 1.4 from the measured value, and mostly too low. None of those was a metal or a magnet, or held hydrogen."}, "notes": ["The crystal is taken as perfectly ordered, and any mixing of its elements on one kind of site, as in a solid solution, would usually lower the conductivity, and greatly if their masses differ widely.", "The conductivity is a mean over directions, for the perfect lattice as it is at 0 K, whether or not that survives to this temperature.", "The force constants were fitted to the forces in 58 randomly displaced supercells, with Born charges found by perturbation theory with PBEsol+U, on the crystal as relaxed in that, with a U of 3.5 eV on Fe.", "The forces are those of the antiferromagnetic state that was calculated, at 0 K. Heat that the spins carry is left out, and so is their scattering of phonons. That scattering would lower the lattice's part, above all where the spins are disordered. In our test at 300 K, MnF₂, MnO and MnTe, and NiO and Fe₂O₃ with a U, came out at 0.7 to 1.4 times their measured conductivities, but Cr₂O₃ at 3.4 times.", "The strongest bonds set the cubic forces' share, which says little of a loosely held atom.", "The carriers' medians are weighted by the heat that each mode carries, and that of the free path needn't be the product of the other two. These medians follow whichever modes still carry the heat, so more scattering can raise them.", "Branches are counted from the lowest at each wavevector.", "The phonons' mesh has 630 wavevectors, and a listed mode's share of the heat is that of all its equivalent wavevectors together. The modes nearest Γ also stand for the longer waves that the mesh misses, so their shares, and those of the lowest frequencies, depend on the mesh. The four-phonon rates are sampled at random, so the lifetime and share of a mode that is scattered mostly that way can be far off.", "Tunnelling between branches is in the conductivity, and is left out of the shares of the heat and of the medians.", "The grains' walls are taken to scatter every phonon. The values by axis within one grain have the bulk crystal's tunnelling.", "An element's sites are numbered in the order in which the structure lists them.", "The heat capacity and the diffusivity too are the vibrations' alone.", "Wavevectors q are in the reciprocal axes of the conventional cell.", "The remaining notes are on the crystal's structure and ground state.", "In our tests on oxides, the gap in r²SCAN with a U missed measured ones by 0.5 eV on average, and was about as often too wide as too narrow.", "r²SCAN+U can choose the wrong magnetic order, or give one to a crystal that really has none."], "caution": "Some of these results are doubtful; see the notes after them.", "values": {"conductivity_W_per_m_K": 2.8, "conductivity_by_axis_W_per_m_K": {"a": 3.4, "b": 2.6, "c": 2.6}, "isotopically_pure_conductivity_W_per_m_K": 2.9, "conductivity_in_100_nm_grains_W_per_m_K": 2.5, "conductivity_by_axis_within_one_100_nm_grain_W_per_m_K": {"a": 3.0, "b": 2.1, "c": 2.3}, "frequency_below_which_heat_is_carried_in_100_nm_grains_cm-1": {"50%": 94, "90%": 231}, "percent_of_heat_by_the_lowest_three_branches_in_100_nm_grains": 66, "lattice_thermal_diffusivity_mm2_per_s": 0.93, "isochoric_heat_capacity_MJ_per_m3_K": 3.06, "heat_carriers": {"median_free_path_nm": 6.3, "median_speed_km_per_s": 2.9, "median_lifetime_ps": 2.1, "percent_of_heat_capacity_that_carries_half_the_heat": 1.8}, "frequency_below_which_heat_is_carried_cm-1": {"50%": 84, "90%": 211}, "percent_of_heat_by_frequency_cm-1": {"0 to 50": 28, "50 to 100": 33, "100 to 150": 20, "150 to 200": 9, "200 to 250": 4, "250 to 300": 1, "300 to 350": 1, "350 to 400": 0, "400 to 450": 0, "450 to 500": 0, "over 500": 5}, "percent_of_heat_by_branch": {"1": 29, "2": 18, "3": 23, "4": 4, "5": 3, "6": 3, "7 to 36": 19}, "modes_that_carry_the_most_heat": [{"branch": 3, "at": "q = (0, 1/5, 0)", "equivalent_wavevectors": 2, "frequency_cm-1": 47, "speed_km_per_s": 5.5, "lifetime_ps": 18, "percent_of_heat": 4.5}, {"branch": 1, "at": "q = (1/9, 0, 1/7)", "equivalent_wavevectors": 4, "frequency_cm-1": 28, "speed_km_per_s": 2.9, "lifetime_ps": 25, "percent_of_heat": 2.5}, {"branch": 3, "at": "q = (1/9, 0, 0)", "equivalent_wavevectors": 2, "frequency_cm-1": 49, "speed_km_per_s": 6.8, "lifetime_ps": 6.5, "percent_of_heat": 2.0}, {"branch": 1, "at": "q = (1/9, 1/5, 1/7)", "equivalent_wavevectors": 8, "frequency_cm-1": 38, "speed_km_per_s": 3.3, "lifetime_ps": 7.8, "percent_of_heat": 1.9}, {"branch": 1, "at": "q = (1/9, 1/5, 0)", "equivalent_wavevectors": 4, "frequency_cm-1": 37, "speed_km_per_s": 3.2, "lifetime_ps": 14, "percent_of_heat": 1.8}, {"branch": 3, "at": "q = (1/9, 1/5, 0)", "equivalent_wavevectors": 4, "frequency_cm-1": 66, "speed_km_per_s": 5.9, "lifetime_ps": 4.0, "percent_of_heat": 1.8}, {"branch": 3, "at": "q = (0, 0, 1/7)", "equivalent_wavevectors": 2, "frequency_cm-1": 34, "speed_km_per_s": 4.6, "lifetime_ps": 11, "percent_of_heat": 1.6}, {"branch": 2, "at": "q = (1/9, 1/5, 1/7)", "equivalent_wavevectors": 8, "frequency_cm-1": 45, "speed_km_per_s": 3.3, "lifetime_ps": 5.7, "percent_of_heat": 1.4}], "heat_capacity_weighted_anharmonic_linewidth_percent_of_frequency": 4.5, "cubic_forces_at_classical_thermal_displacements_percent_of_harmonic": 18, "four_phonon_percent_of_heat_carrying_phonons_scattering": 19, "tunnelling_percent_of_conductivity": 16}, "structure": {"cell": {"a": 5.274, "b": 8.015, "c": 6.606}, "sites": [["Fe", "4a", 0, 0, 0], ["S", "4c", 0, 0.349, 0.25], ["O", "8f", 0, 0.2483, 0.0651], ["O", "8g", 0.2312, 0.4571, 0.25]], "relaxed_in": "r²SCAN+U (U = 2.5 eV on Fe)", "starting_structure": "a calculated one from the Materials Project"}, "ground_state": {"method": "r²SCAN+U", "program": "dft", "energy_above_hull_meV_per_atom": 0, "magnetic_order": "antiferromagnetic"}, "notes_on_the_results": {"notes": ["The conductivity would be 28% higher without four-phonon scattering, and 1% higher in the relaxation-time approximation.", "Our own correction for the longest sound waves, which phono3py's mesh samples poorly, gives 10% of the conductivity.", "Tunnelling isn't calculated again for the mean values without four-phonon scattering, with one isotope of each element and in grains, but is held at 0.45 W/(m K).", "By the fitted force constants, the lowest optical mode at Γ is 128 cm⁻¹, with 87% of its kinetic energy on O (46% on O2 and 41% on O1) and 12% on Fe; and the lowest mode of the waves that double the cell, at q = (1/2, 1/2, 0), is 82 cm⁻¹, moving the atoms mostly along b, with 41% of its kinetic energy on Fe, 40% on O (21% on O1 and 19% on O2) and 19% on S.", "At 600 K its phonons are strongly damped. Heat then also shifts their frequencies, which is left out, and can change the value by a third or more.", "A separate calculation of its harmonic spectrum, by frozen waves, found no imaginary mode at its own wavevectors."]}, "run_times": {"this_property": ["Drawing of randomly displaced supercells: 2 s on 4 vCPUs (Intel Xeon).", "r²SCAN+U single point, 62 runs (spin-polarised): from 26 s (72 atoms, 4 k-points) to 5.0 min (120 atoms, 2×2×2 k-mesh) on 16 vCPUs (AMD EPYC), summing to 74 min.", "PBEsol+U single point, 4 runs (24 atoms, spin-polarised): from 9 s (24 k-points, light settings) to 41 s (36 k-points) on 4 vCPUs, summing to 72 s.", "PBEsol+U single point (24 atoms, 144 k-points, spin-polarised): 12 s on 16 vCPUs (AMD EPYC).", "PBEsol+U search for the lowest filling of the orbitals, 2 runs (24 atoms, 12 k-points, spin-polarised, light settings): 17 to 22 s each on 4 vCPUs.", "PBEsol+U relaxation (24 atoms, 36 k-points, spin-polarised, 6 steps): 12 s on 16 vCPUs (AMD EPYC).", "PBEsol+U single point with band energies, 2 runs (24 atoms, 144 k-points, spin-polarised): 11 s (bands at 15 k-points) and 33 s (bands at 72 k-points) on 16 vCPUs.", "PBEsol+U DFPT permittivity and Born charges with their ground state (24 atoms, 36 k-points, spin-polarised): 2.4 min on 16 vCPUs (AMD EPYC).", "phono3py and FourPhonon, phonon Boltzmann transport with three-phonon scattering and randomly sampled four-phonon processes, after a fit of force constants to given forces (12 atoms, 630 three-phonon q-points): 3.1 min on 16 vCPUs (Intel Xeon).", "Together these used 22 vCPU-hours."]}}